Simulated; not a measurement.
{"formula": "CsNaMg2Bi2", "space_group": "P4mm", "property": "refractive index and optical absorption", "method": {"name": "r²SCAN+rVV10 by independent particles, moved to HSE06's gap, without excitons, local fields, phonons or spin–orbit coupling", "program": "dft", "known_error": "In our test on PbTe, whose gap spin–orbit coupling nearly closes, this method falsely made it a solar cell of 28% efficiency."}, "notes": ["If p, d or f levels of Bi form a band edge, spin–orbit coupling mixes them, which can shrink the spread between polarisations.", "The onsets share the error of HSE06's gap. In our tests on 56 compounds of Tl, Pb or Bi, HSE06 without spin–orbit coupling missed the measured gap by 0.5 eV on average, and was usually too wide.", "The remaining notes are on the crystal's structure and ground state.", "Without spin–orbit coupling, the gap in r²SCAN+rVV10 of a compound of Pb, Bi or Po can be far wider than the real one, as it is in PbTe and Bi₂Te₃.", "With spin–orbit coupling a gap in r²SCAN+rVV10 is usually too narrow, so it needn't be nearer the real one than the gap without."], "caution": "Some of these results are doubtful; see the notes after them.", "values": {"refractive_index_at_long_wavelengths": 3.06, "electronic_permittivity": 9.39, "refractive_index_at_589_nm": 3.72, "refractive_index_at_589_nm_by_polarisation": {"across c": 3.71, "along c": 3.74}, "birefringence_at_long_wavelengths": 0.187, "birefringence_at_589_nm": 0.033, "abbe_number": null, "onset_of_direct_absorption_at_1_per_μm_eV": 0.81, "onset_above_band_gap_eV": 0.14, "onset_of_direct_absorption_at_10_per_μm_eV": 2.09, "direct_absorption_at_589_nm_per_μm": 11, "efficiency_of_an_ideal_solar_cell_0.5_μm_thick_by_direct_absorption_percent": 19.2}, "structure": {"cell": {"a": 4.798, "c": 9.255}, "sites": [["Cs", "1a", 0, 0, 0], ["Na", "1b", 0.5, 0.5, 0.357], ["Mg", "2c", 0.5, 0, 0.6227], ["Bi", "1a", 0, 0, 0.4225], ["Bi", "1b", 0.5, 0.5, 0.8045]], "relaxed_in": "r²SCAN+rVV10", "starting_structure": "a calculated one from the Open Quantum Materials Database"}, "ground_state": {"method": "r²SCAN+rVV10", "program": "dft", "energy_above_hull_meV_per_atom": 30, "magnetic_order": "none"}, "notes_on_the_results": {"notes": ["Spin–orbit coupling takes much of HSE06's gap, so this spectrum, which lacks it, may be far from the real one.", "Every transition is moved up by 0.11 eV, which makes the least direct gap 0.75 eV, as in HSE06. The band gap in HSE06 is 0.67 eV, and without phonons nothing is absorbed between the two.", "The transition across r²SCAN+rVV10's least direct gap, at Γ, is allowed: its Kane energy 2|p|²/m is 4.98 eV, as a mean over polarisations (7.5 across c and 0.00 along c). That is summed over the 2 transitions within about 0.03 eV of the lowest.", "Some polarisation reaches 1 per μm at 0.78 eV, and at 1.38 eV all of them do, a spread of 0.60 eV. By axis, it is first reached at 0.78 eV across c and 1.38 eV along c.", "Up to 8 eV, the mean ε₂, smoothed by 0.1 eV, has peaks of 15 at 3.3 eV and 13 at 4.3 eV.", "Light of 589 nm lies above the direct gap, so the index there is the real part of a complex one, which we haven't tested and which can change fast with the wavelength. The mean index rises by 0.1401 from 656 to 486 nm, for an Abbe number of 19.4, which doesn't count, since the crystal absorbs at or near those wavelengths.", "Sunlight (AM1.5G) offers 61.1 mA/cm² above the band gap of 0.67 eV, of which a film 500 nm thick on a mirror, with no reflection at its front, absorbs 53.5 by direct transitions. With only the radiative loss of a perfect absorber with that gap, a film's efficiency would be 19.2%.", "Spin–orbit coupling, which is left out, narrows the least direct gap by 0.59 eV, and may move the onsets by as much. A solar cell's efficiency could be far from this one.", "Spin–orbit coupling may invert these bands, which would make this spectrum's edge false."]}, "run_times": {"this_property": ["HSE06 single point (6 atoms, 64 k-points): 13 s on 16 vCPUs (Intel Xeon).", "r²SCAN+rVV10 single point with independent-particle optics (6 atoms, 144 k-points, 71 bands, k·p interpolation between the k-points): 62 s on 4 vCPUs (Intel Xeon).", "r²SCAN+rVV10 single point with independent-particle optics (6 atoms, 144 k-points, 1 k-point for the optics, 11 empty bands): 32 s on 4 vCPUs (Intel Xeon).", "Together these used 9.7 vCPU-minutes."]}}